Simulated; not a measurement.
{"formula": "Na3Sr2OsO6", "space_group": "C2/m", "property": "altermagnetism and spin splitting", "method": {"name": "r²SCAN", "program": "dft", "known_error": "Its classing of a given order agreed with a second analysis for all 137 antiferromagnets in our tests, so it is as sure as the calculated order and structure."}, "notes": ["In the calculated order, spins are opposed in all of the Os–Os pairs at 5.80 Å and in none at 5.92 Å. The real crystal's pattern can be another.", "The values leave out spin–orbit coupling.", "The remaining notes are on the crystal's structure and ground state.", "With spin–orbit coupling a gap in r²SCAN is usually too narrow, so it needn't be nearer the real one than the gap without.", "The magnetic orders were compared without spin–orbit coupling, which is strong on Os, and can change which is lowest.", "r²SCAN can choose the wrong magnetic order, or give one to a crystal that really has none."], "caution": "The crystal's structure or ground state is in some doubt; see the notes after the results.", "structure": {"cell": {"a": 5.924, "b": 10.43, "c": 5.8, "beta": 109.32}, "sites": [["Na", "2a", 0, 0, 0], ["Na", "4g", 0, 0.3566, 0], ["Sr", "4h", 0, 0.1687, 0.5], ["Os", "2d", 0, 0.5, 0.5], ["O", "4i", 0.286, 0, 0.7049], ["O", "8j", 0.2056, 0.3641, 0.7167]], "relaxed_in": "r²SCAN", "starting_structure": "a calculated one from the Alexandria database"}, "values": {"is_altermagnet": false, "largest_spin_moment_within_a_sphere_μB": 1.44}, "ground_state": {"method": "r²SCAN", "program": "dft", "energy_above_hull_meV_per_atom": 32, "magnetic_order": "antiferromagnetic"}, "notes_on_the_results": {"notes": ["It isn't an altermagnet, since a translation takes one spin's atoms to the other's, which makes the two spins' bands the same at every k-point. None of the orders that were searched is one.", "The remaining notes are on the crystal's structure and ground state.", "Without a U, the gap in r²SCAN of a compound with moments on an open d shell can be several times too narrow."]}}